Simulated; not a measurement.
{"material": "amorphous NbTaO₅ on GaN", "family": "amorphous insulators on GaN and silicon carbide", "design": {"channel": "GaN", "host": "Nb", "guest": "Ta", "share": 0.5, "nitrogen": 0}, "what": "one periodic stack of amorphous NbTaO₅ and GaN(0001), with two interfaces", "formula": "Ga120Nb15Ta15H18N120O84", "method": "Quenched from the melt with the learned potential PET-MAD, and partly relaxed in r²SCAN with the channel's inner planes held. The barriers use this stack's line-up, HSE06 edges for the channel, and dielectric-dependent PBE0 edges for the vibrating glass. The channel is two mirrored halves, whose backs are capped with hydrogen and face each other across a gap.", "check_against_measurements": {"summary": "Barriers for holes were compared with 18 photoemission values from three groups, mostly of simple oxides on GaN. A change of insulator within one group's values was 0.63 eV off, against 1.03 eV for predicting no change, but among the metal oxides alone it was hardly better than predicting no change. Barriers for electrons failed the same check (1.6 eV off, no better than no change), and oxynitrides, the interface's own dipole and the other properties are unchecked.", "properties": {"barrier for holes": {"bar": "missed, with an error in a change of 0.63 eV, where 0.5 was allowed and predicting no change gives 1.03", "least_change_taken_as_resolved": "0.65 eV"}}, "failed": {"barrier for electrons": "an error in a change of 1.63 eV, against a bar of 0.50 and 1.60 for predicting no change"}}, "known_limit": "Against 12 measured cases on GaN and SiC, ten of this method's conduction edges were within about 0.8 eV, as often high as low. MgO's was about 3 eV too low, and that of an oxide of Al and Ti 1.5 eV too high. So a change in the barrier for electrons between insulators was no better than predicting none.", "caveats": ["By our own rule, a cell is partly crystallised if its cations' strongest Bragg peak is over half a perfect crystal's. Glassy ones have 0.15 to 0.4 of it, and some lie between.", "The hybrid's gaps of these glasses can miss those of real films by about 2 eV either way. Silica's is 9.9 eV against a measured 8.9 (Afanas'ev and Stesmans, 2000), and MgO's barriers on GaN are 2.3 eV for holes and 0.1 for electrons, against a measured 1.2 and 2.8 (Supardan and colleagues, 2019)."], "against_photoemission": "This very pair wasn't compared. In the check's Ta₂O₅ on GaN, the insulator's conduction edge over the channel's valence edge is 0.78 eV above one group's measured value, and the barrier for holes is 0.44 eV above one group's measured value. This design may miss by another amount.", "quench_ps": 13.8, "partly_crystallised": false, "strongest_bragg_peak_of_the_cations": 0.344, "barriers_ev": {"electrons": 0.779, "holes": 1.158}, "r2scan_gap_at_one_k_point_ev": 2.326, "largest_force_left_ev_angstrom": 0.148, "structure_from_learned_potential": {"lattice_angstrom": [[9.567, 5.524, 0.0], [-9.567, 5.524, 0.0], [0.0, 0.0, 46.812]], "sites_fractional": [["Ga", 0.9982, 0.5005, 0.598], ["Ga", 0.1661, 0.834, 0.5992], ["Ga", 0.0014, 0.0078, 0.5992], ["Ga", 0.1666, 0.3362, 0.5993], ["Ga", 0.3302, 0.6663, 0.5989], ["Ga", 0.3303, 0.1666, 0.5985], ["Ga", 0.4971, 0.5029, 0.598], ["Ga", 0.6666, 0.8339, 0.5976], ["Ga", 0.4962, 0.0015, 0.6], ["Ga", 0.6673, 0.3327, 0.5989], ["Ga", 0.8293, 0.6664, 0.5997], ["Ga", 0.8297, 0.165, 0.6007], ["N", 0.1648, 0.6683, 0.585], ["N", 0.3302, 0.0004, 0.585], ["N", 0.1669, 0.1704, 0.5849], ["N", 0.3301, 0.5015, 0.5844], ["N", 0.498, 0.8347, 0.5865], ["N", 0.4996, 0.3344, 0.5866], ["N", 0.6654, 0.6669, 0.5849], ["N", 0.8336, 0.002, 0.5849], ["N", 0.6645, 0.1647, 0.5858], ["N", 0.8315, 0.5009, 0.5856], ["N", 0.9985, 0.8362, 0.5874], ["N", 0.9966, 0.3319, 0.5865], ["Ga", 0.1668, 0.6671, 0.5437], ["Ga", 0.333, 0.9999, 0.5438], ["Ga", 0.1667, 0.1672, 0.5437], ["Ga", 0.3325, 0.5001, 0.5435], ["Ga", 0.4995, 0.8336, 0.5442], ["Ga", 0.5, 0.3333, 0.5442], ["Ga", 0.6668, 0.6667, 0.5436], ["Ga", 0.8339, 0.0009, 0.5438], ["Ga", 0.6666, 0.1659, 0.5442], ["Ga", 0.8331, 0.5002, 0.5439], ["Ga", 0.9999, 0.834, 0.5446], ["Ga", 0.9994, 0.3325, 0.5443], ["N", 0.0, 0.5, 0.5302], ["N", 0.1667, 0.8333, 0.5302], ["N", 0.0, 0.0, 0.5302], ["N", 0.1667, 0.3333, 0.5302], ["N", 0.3333, 0.6667, 0.5302], ["N", 0.3333, 0.1667, 0.5302], ["N", 0.5, 0.5, 0.5302], ["N", 0.6667, 0.8333, 0.5302], ["N", 0.5, 0.0, 0.5302], ["N", 0.6667, 0.3333, 0.5302], ["N", 0.8333, 0.6667, 0.5302], ["N", 0.8333, 0.1667, 0.5302], ["Ga", 0.0, 0.5, 0.4884], ["Ga", 0.1667, 0.8333, 0.4884], ["Ga", 0.0, 0.0, 0.4884], ["Ga", 0.1667, 0.3333, 0.4884], ["Ga", 0.3333, 0.6667, 0.4884], ["Ga", 0.3333, 0.1667, 0.4884], ["Ga", 0.5, 0.5, 0.4884], ["Ga", 0.6667, 0.8333, 0.4884], ["Ga", 0.5, 0.0, 0.4884], ["Ga", 0.6667, 0.3333, 0.4884], ["Ga", 0.8333, 0.6667, 0.4884], ["Ga", 0.8333, 0.1667, 0.4884], ["N", 0.1667, 0.6667, 0.4747], ["N", 0.3333, 1.0, 0.4747], ["N", 0.1667, 0.1667, 0.4747], ["N", 0.3333, 0.5, 0.4747], ["N", 0.5, 0.8333, 0.4747], ["N", 0.5, 0.3333, 0.4747], ["N", 0.6667, 0.6667, 0.4747], ["N", 0.8333, 1.0, 0.4747], ["N", 0.6667, 0.1667, 0.4747], ["N", 0.8333, 0.5, 0.4747], ["N", 0.0, 0.8333, 0.4747], ["N", 1.0, 0.3333, 0.4747], ["Ga", 0.1667, 0.6667, 0.4329], ["Ga", 0.3333, 1.0, 0.4329], ["Ga", 0.1667, 0.1667, 0.4329], ["Ga", 0.3333, 0.5, 0.4329], ["Ga", 0.5, 0.8333, 0.4329], ["Ga", 0.5, 0.3333, 0.4329], ["Ga", 0.6667, 0.6667, 0.4329], ["Ga", 0.8333, 1.0, 0.4329], ["Ga", 0.6667, 0.1667, 0.4329], ["Ga", 0.8333, 0.5, 0.4329], ["Ga", 0.0, 0.8333, 0.4329], ["Ga", 1.0, 0.3333, 0.4329], ["N", 0.0, 0.5, 0.4193], ["N", 0.1667, 0.8333, 0.4193], ["N", 0.0, 0.0, 0.4193], ["N", 0.1667, 0.3333, 0.4193], ["N", 0.3333, 0.6667, 0.4193], ["N", 0.3333, 0.1667, 0.4193], ["N", 0.5, 0.5, 0.4193], ["N", 0.6667, 0.8333, 0.4193], ["N", 0.5, 0.0, 0.4193], ["N", 0.6667, 0.3333, 0.4193], ["N", 0.8333, 0.6667, 0.4193], ["N", 0.8333, 0.1667, 0.4193], ["Ga", 0.0, 0.5, 0.3774], ["Ga", 0.1667, 0.8333, 0.3774], ["Ga", 0.0, 0.0, 0.3774], ["Ga", 0.1667, 0.3333, 0.3774], ["Ga", 0.3333, 0.6667, 0.3774], ["Ga", 0.3333, 0.1667, 0.3774], ["Ga", 0.5, 0.5, 0.3774], ["Ga", 0.6667, 0.8333, 0.3774], ["Ga", 0.5, 0.0, 0.3774], ["Ga", 0.6667, 0.3333, 0.3774], ["Ga", 0.8333, 0.6667, 0.3774], ["Ga", 0.8333, 0.1667, 0.3774], ["N", 0.1667, 0.6667, 0.3638], ["N", 0.3333, 1.0, 0.3638], ["N", 0.1667, 0.1667, 0.3638], ["N", 0.3333, 0.5, 0.3638], ["N", 0.5, 0.8333, 0.3638], ["N", 0.5, 0.3333, 0.3638], ["N", 0.6667, 0.6667, 0.3638], ["N", 0.8333, 1.0, 0.3638], ["N", 0.6667, 0.1667, 0.3638], ["N", 0.8333, 0.5, 0.3638], ["N", 0.0, 0.8333, 0.3638], ["N", 1.0, 0.3333, 0.3638], ["H", 0.3333, 1.0, 0.342], ["H", 0.1667, 0.1667, 0.342], ["H", 0.3333, 0.5, 0.342], ["H", 0.5, 0.8333, 0.342], ["H", 0.6667, 0.6667, 0.342], ["H", 0.6667, 0.1667, 0.342], ["H", 0.8333, 0.5, 0.342], ["H", 0.0, 0.8333, 0.342], ["H", 1.0, 0.3333, 0.342], ["Ga", 0.005, 0.5018, 0.0], ["Ga", 0.1686, 0.8332, 0.0012], ["Ga", 0.0064, 0.0033, 0.9992], ["Ga", 0.1678, 0.3334, 0.0], ["Ga", 0.3364, 0.6717, 0.0005], ["Ga", 0.3364, 0.1719, 0.0017], ["Ga", 0.5071, 0.5028, 0.9986], ["Ga", 0.6682, 0.8344, 0.0009], ["Ga", 0.5052, 0.0031, 0.0007], ["Ga", 0.6693, 0.333, 0.0], ["Ga", 0.8385, 0.6719, 0.9999], ["Ga", 0.8375, 0.1705, 0.9996], ["N", 0.1693, 0.6676, 0.0148], ["N", 0.3365, 0.003, 0.013], ["N", 0.1679, 0.1685, 0.0147], ["N", 0.3381, 0.5024, 0.0118], ["N", 0.5022, 0.8356, 0.0148], ["N", 0.5054, 0.3378, 0.0138], ["N", 0.6703, 0.6684, 0.0136], ["N", 0.8379, 0.0023, 0.0124], ["N", 0.6709, 0.1682, 0.0145], ["N", 0.8367, 0.5027, 0.0125], ["N", 0.0038, 0.8373, 0.0144], ["N", 0.003, 0.3353, 0.0142], ["Ga", 0.1669, 0.6665, 0.0558], ["Ga", 0.3339, 0.0002, 0.0553], ["Ga", 0.1661, 0.1666, 0.0557], ["Ga", 0.3342, 0.5003, 0.0546], ["Ga", 0.5002, 0.8337, 0.0558], ["Ga", 0.5012, 0.3345, 0.0554], ["Ga", 0.6671, 0.6666, 0.0552], ["Ga", 0.8344, 0.0007, 0.0548], ["Ga", 0.6675, 0.1669, 0.0556], ["Ga", 0.834, 0.5005, 0.0548], ["Ga", 0.0004, 0.8341, 0.0555], ["Ga", 0.0003, 0.3335, 0.0554], ["N", 0.0, 0.5, 0.0692], ["N", 0.1667, 0.8333, 0.0692], ["N", 0.0, 0.0, 0.0692], ["N", 0.1667, 0.3333, 0.0692], ["N", 0.3333, 0.6667, 0.0692], ["N", 0.3333, 0.1667, 0.0692], ["N", 0.5, 0.5, 0.0692], ["N", 0.6667, 0.8333, 0.0692], ["N", 0.5, 0.0, 0.0692], ["N", 0.6667, 0.3333, 0.0692], ["N", 0.8333, 0.6667, 0.0692], ["N", 0.8333, 0.1667, 0.0692], ["Ga", 0.0, 0.5, 0.111], ["Ga", 0.1667, 0.8333, 0.111], ["Ga", 0.0, 0.0, 0.111], ["Ga", 0.1667, 0.3333, 0.111], ["Ga", 0.3333, 0.6667, 0.111], ["Ga", 0.3333, 0.1667, 0.111], ["Ga", 0.5, 0.5, 0.111], ["Ga", 0.6667, 0.8333, 0.111], ["Ga", 0.5, 0.0, 0.111], ["Ga", 0.6667, 0.3333, 0.111], ["Ga", 0.8333, 0.6667, 0.111], ["Ga", 0.8333, 0.1667, 0.111], ["N", 0.1667, 0.6667, 0.1246], ["N", 0.3333, 1.0, 0.1246], ["N", 0.1667, 0.1667, 0.1246], ["N", 0.3333, 0.5, 0.1246], ["N", 0.5, 0.8333, 0.1246], ["N", 0.5, 0.3333, 0.1246], ["N", 0.6667, 0.6667, 0.1246], ["N", 0.8333, 1.0, 0.1246], ["N", 0.6667, 0.1667, 0.1246], ["N", 0.8333, 0.5, 0.1246], ["N", 0.0, 0.8333, 0.1246], ["N", 1.0, 0.3333, 0.1246], ["Ga", 0.1667, 0.6667, 0.1664], ["Ga", 0.3333, 1.0, 0.1664], ["Ga", 0.1667, 0.1667, 0.1664], ["Ga", 0.3333, 0.5, 0.1664], ["Ga", 0.5, 0.8333, 0.1664], ["Ga", 0.5, 0.3333, 0.1664], ["Ga", 0.6667, 0.6667, 0.1664], ["Ga", 0.8333, 1.0, 0.1664], ["Ga", 0.6667, 0.1667, 0.1664], ["Ga", 0.8333, 0.5, 0.1664], ["Ga", 0.0, 0.8333, 0.1664], ["Ga", 1.0, 0.3333, 0.1664], ["N", 0.0, 0.5, 0.1801], ["N", 0.1667, 0.8333, 0.1801], ["N", 0.0, 0.0, 0.1801], ["N", 0.1667, 0.3333, 0.1801], ["N", 0.3333, 0.6667, 0.1801], ["N", 0.3333, 0.1667, 0.1801], ["N", 0.5, 0.5, 0.1801], ["N", 0.6667, 0.8333, 0.1801], ["N", 0.5, 0.0, 0.1801], ["N", 0.6667, 0.3333, 0.1801], ["N", 0.8333, 0.6667, 0.1801], ["N", 0.8333, 0.1667, 0.1801], ["Ga", 0.0, 0.5, 0.2219], ["Ga", 0.1667, 0.8333, 0.2219], ["Ga", 0.0, 0.0, 0.2219], ["Ga", 0.1667, 0.3333, 0.2219], ["Ga", 0.3333, 0.6667, 0.2219], ["Ga", 0.3333, 0.1667, 0.2219], ["Ga", 0.5, 0.5, 0.2219], ["Ga", 0.6667, 0.8333, 0.2219], ["Ga", 0.5, 0.0, 0.2219], ["Ga", 0.6667, 0.3333, 0.2219], ["Ga", 0.8333, 0.6667, 0.2219], ["Ga", 0.8333, 0.1667, 0.2219], ["N", 0.1667, 0.6667, 0.2356], ["N", 0.3333, 1.0, 0.2356], ["N", 0.1667, 0.1667, 0.2356], ["N", 0.3333, 0.5, 0.2356], ["N", 0.5, 0.8333, 0.2356], ["N", 0.5, 0.3333, 0.2356], ["N", 0.6667, 0.6667, 0.2356], ["N", 0.8333, 1.0, 0.2356], ["N", 0.6667, 0.1667, 0.2356], ["N", 0.8333, 0.5, 0.2356], ["N", 0.0, 0.8333, 0.2356], ["N", 1.0, 0.3333, 0.2356], ["H", 0.3333, 1.0, 0.2574], ["H", 0.1667, 0.1667, 0.2574], ["H", 0.3333, 0.5, 0.2574], ["H", 0.5, 0.8333, 0.2574], ["H", 0.6667, 0.6667, 0.2574], ["H", 0.6667, 0.1667, 0.2574], ["H", 0.8333, 0.5, 0.2574], ["H", 0.0, 0.8333, 0.2574], ["H", 1.0, 0.3333, 0.2574], ["Nb", 0.7532, 0.9952, 0.7776], ["O", 0.1916, 0.3416, 0.6384], ["O", 0.7164, 0.023, 0.8264], ["O", 0.2973, 0.1391, 0.6377], ["O", 0.392, 0.9123, 0.8106], ["Nb", 0.6071, 0.784, 0.7157], ["Ta", 0.6739, 0.1809, 0.9355], ["O", 0.637, 0.8257, 0.9624], ["O", 0.5624, 0.1726, 0.8166], ["O", 0.3327, 0.9428, 0.751], ["O", 0.5311, 0.0082, 0.9614], ["O", 0.1384, 0.4445, 0.7861], ["Ta", 0.8006, 0.7391, 0.8701], ["O", 0.7661, 0.637, 0.8298], ["O", 0.2751, 0.6427, 0.7557], ["O", 0.2886, 0.3283, 0.7851], ["Ta", 0.4458, 0.0689, 0.7823], ["O", 0.2238, 0.3911, 0.7349], ["O", 0.6716, 0.5733, 0.897], ["O", 0.0109, 0.057, 0.6385], ["O", 0.4113, 0.6053, 0.8051], ["O", 0.2739, 0.8367, 0.6896], ["O", 0.6796, 0.3121, 0.6378], ["O", 0.5394, 0.5154, 0.9591], ["O", 0.8405, 0.3031, 0.9147], ["Ta", 0.3221, 0.9996, 0.6635], ["O", 0.1899, 0.0427, 0.6837], ["O", 0.3036, 0.0498, 0.8647], ["O", 0.4693, 0.8212, 0.7244], ["O", 0.8163, 0.1354, 0.6397], ["O", 0.3138, 0.349, 0.6824], ["Nb", 0.2061, 0.188, 0.9347], ["Ta", 0.8268, 0.6728, 0.6777], ["Ta", 0.1702, 0.1833, 0.6653], ["O", 0.7189, 0.4537, 0.7382], ["Nb", 0.5175, 0.525, 0.9205], ["O", 0.5886, 0.1991, 0.7567], ["Ta", 0.5197, 0.8445, 0.9371], ["O", 0.0866, 0.6834, 0.7406], ["O", 0.8539, 0.9251, 0.8604], ["Nb", 0.9616, 0.746, 0.8131], ["O", 0.4575, 0.0057, 0.6382], ["Nb", 0.6442, 0.3047, 0.6759], ["O", 0.742, 0.8848, 0.7467], ["O", 0.0709, 0.1342, 0.7543], ["Nb", 0.0088, 0.3285, 0.9321], ["O", 0.041, 0.5051, 0.9613], ["O", 0.8445, 0.1962, 0.9603], ["Nb", 0.2764, 0.785, 0.7303], ["Nb", 0.0631, 0.5445, 0.7709], ["Nb", 0.9221, 0.1012, 0.8416], ["O", 0.5127, 0.6086, 0.7461], ["Ta", 0.0025, 0.8336, 0.9372], ["O", 0.7016, 0.8145, 0.7988], ["Ta", 0.0406, 0.2539, 0.7303], ["O", 0.0236, 0.1781, 0.6921], ["O", 0.3529, 0.3472, 0.9138], ["O", 0.0385, 0.0047, 0.9594], ["O", 0.6952, 0.8483, 0.6364], ["O", 0.0517, 0.7108, 0.915], ["Nb", 0.3622, 0.0123, 0.8955], ["O", 0.0457, 0.9298, 0.8022], ["Ta", 0.3536, 0.5215, 0.6629], ["O", 0.0534, 0.2056, 0.9142], ["Ta", 0.6951, 0.5924, 0.7538], ["O", 0.8624, 0.7103, 0.9613], ["Ta", 0.171, 0.6678, 0.9354], ["O", 0.4867, 0.6739, 0.9158], ["O", 0.1209, 0.1708, 0.8321], ["O", 0.8343, 0.1618, 0.7491], ["O", 0.1791, 0.8271, 0.6394], ["O", 0.1426, 0.5041, 0.9149], ["O", 0.6619, 0.3024, 0.9615], ["O", 0.6627, 0.4759, 0.6814], ["O", 0.5012, 0.6525, 0.6859], ["O", 0.9834, 0.6534, 0.6839], ["O", 0.6089, 0.6938, 0.8559], ["O", 0.1453, 0.8032, 0.9623], ["O", 0.4765, 0.5232, 0.636], ["O", 0.3049, 0.6455, 0.6383], ["O", 0.8846, 0.8617, 0.6759], ["O", 0.5891, 0.9914, 0.7769], ["O", 0.2033, 0.5563, 0.6856], ["O", 0.0154, 0.5191, 0.6373], ["O", 0.3034, 0.1091, 0.7884], ["Nb", 0.5938, 0.6505, 0.8166], ["O", 0.8664, 0.4157, 0.7774], ["O", 0.4907, 0.9719, 0.8715], ["Ta", 0.8192, 0.9879, 0.6596], ["O", 0.7346, 0.6864, 0.7156], ["O", 0.522, 0.1684, 0.9116], ["O", 0.7644, 0.2896, 0.7018], ["O", 0.8879, 0.8208, 0.9067], ["O", 0.1983, 0.019, 0.9189], ["Nb", 0.5454, 0.0148, 0.8343], ["Ta", 0.1425, 0.1372, 0.7935], ["O", 0.9337, 0.1066, 0.7978], ["O", 0.9226, 0.2312, 0.8614], ["O", 0.4694, 0.1522, 0.6853], ["Nb", 0.3358, 0.5015, 0.7697], ["O", 0.6474, 0.002, 0.9171], ["O", 0.584, 0.5134, 0.7879], ["O", 0.8554, 0.6927, 0.7752], ["O", 0.9772, 0.7658, 0.8542], ["O", 0.7059, 0.9499, 0.6924], ["O", 0.3356, 0.83, 0.9162], ["O", 0.1438, 0.3056, 0.9609], ["Nb", 0.1356, 0.6465, 0.663], ["O", 0.325, 0.2056, 0.9637], ["Ta", 0.7771, 0.3099, 0.7441], ["O", 0.9927, 0.404, 0.7343], ["O", 0.812, 0.6485, 0.6385], ["O", 0.068, 0.6645, 0.8021], ["O", 0.3388, 0.7084, 0.9614]]}, "structure_after_r2scan": {"lattice_angstrom": [[9.567, 5.524, 0.0], [-9.567, 5.524, 0.0], [0.0, 0.0, 46.812]], "sites_fractional": [["Ga", 0.9975, 0.4989, 0.5983], ["Ga", 0.1655, 0.8325, 0.5991], ["Ga", 0.0001, 0.0058, 0.5992], ["Ga", 0.1658, 0.3344, 0.5993], ["Ga", 0.3291, 0.6642, 0.599], ["Ga", 0.3293, 0.1647, 0.5987], ["Ga", 0.4967, 0.501, 0.598], ["Ga", 0.6662, 0.8329, 0.598], ["Ga", 0.4955, 0.0004, 0.6003], ["Ga", 0.667, 0.3309, 0.599], ["Ga", 0.8288, 0.6648, 0.5996], ["Ga", 0.8292, 0.1636, 0.6011], ["N", 0.1643, 0.6667, 0.585], ["N", 0.3297, 0.9992, 0.585], ["N", 0.1661, 0.1688, 0.585], ["N", 0.3297, 0.5, 0.5845], ["N", 0.4972, 0.8332, 0.5868], ["N", 0.4992, 0.3325, 0.5867], ["N", 0.6647, 0.6658, 0.5851], ["N", 0.8328, 0.0008, 0.5851], ["N", 0.6641, 0.163, 0.5858], ["N", 0.8313, 0.4995, 0.5856], ["N", 0.9979, 0.8348, 0.5872], ["N", 0.9961, 0.3305, 0.5866], ["Ga", 0.1666, 0.6669, 0.5437], ["Ga", 0.3331, 0.9998, 0.5438], ["Ga", 0.1666, 0.1671, 0.5437], ["Ga", 0.3324, 0.4999, 0.5435], ["Ga", 0.4995, 0.8336, 0.5444], ["Ga", 0.5, 0.3331, 0.5442], ["Ga", 0.6667, 0.6667, 0.5437], ["Ga", 0.8337, 0.0008, 0.5439], ["Ga", 0.6666, 0.1656, 0.5443], ["Ga", 0.8331, 0.5, 0.5439], ["Ga", 0.9998, 0.8339, 0.5446], ["Ga", 0.9993, 0.3323, 0.5444], ["N", 0.0, 0.5, 0.5302], ["N", 0.1667, 0.8333, 0.5302], ["N", 0.0, 0.0, 0.5302], ["N", 0.1667, 0.3333, 0.5302], ["N", 0.3333, 0.6667, 0.5302], ["N", 0.3333, 0.1667, 0.5302], ["N", 0.5, 0.5, 0.5302], ["N", 0.6667, 0.8333, 0.5302], ["N", 0.5, 0.0, 0.5302], ["N", 0.6667, 0.3333, 0.5302], ["N", 0.8333, 0.6667, 0.5302], ["N", 0.8333, 0.1667, 0.5302], ["Ga", 0.0, 0.5, 0.4884], ["Ga", 0.1667, 0.8333, 0.4884], ["Ga", 0.0, 0.0, 0.4884], ["Ga", 0.1667, 0.3333, 0.4884], ["Ga", 0.3333, 0.6667, 0.4884], ["Ga", 0.3333, 0.1667, 0.4884], ["Ga", 0.5, 0.5, 0.4884], ["Ga", 0.6667, 0.8333, 0.4884], ["Ga", 0.5, 0.0, 0.4884], ["Ga", 0.6667, 0.3333, 0.4884], ["Ga", 0.8333, 0.6667, 0.4884], ["Ga", 0.8333, 0.1667, 0.4884], ["N", 0.1667, 0.6667, 0.4747], ["N", 0.3333, 1.0, 0.4747], ["N", 0.1667, 0.1667, 0.4747], ["N", 0.3333, 0.5, 0.4747], ["N", 0.5, 0.8333, 0.4747], ["N", 0.5, 0.3333, 0.4747], ["N", 0.6667, 0.6667, 0.4747], ["N", 0.8333, 1.0, 0.4747], ["N", 0.6667, 0.1667, 0.4747], ["N", 0.8333, 0.5, 0.4747], ["N", 0.0, 0.8333, 0.4747], ["N", 1.0, 0.3333, 0.4747], ["Ga", 0.1667, 0.6667, 0.4329], ["Ga", 0.3333, 1.0, 0.4329], ["Ga", 0.1667, 0.1667, 0.4329], ["Ga", 0.3333, 0.5, 0.4329], ["Ga", 0.5, 0.8333, 0.4329], ["Ga", 0.5, 0.3333, 0.4329], ["Ga", 0.6667, 0.6667, 0.4329], ["Ga", 0.8333, 1.0, 0.4329], ["Ga", 0.6667, 0.1667, 0.4329], ["Ga", 0.8333, 0.5, 0.4329], ["Ga", 0.0, 0.8333, 0.4329], ["Ga", 1.0, 0.3333, 0.4329], ["N", 0.0, 0.5, 0.4193], ["N", 0.1667, 0.8333, 0.4193], ["N", 0.0, 0.0, 0.4193], ["N", 0.1667, 0.3333, 0.4193], ["N", 0.3333, 0.6667, 0.4193], ["N", 0.3333, 0.1667, 0.4193], ["N", 0.5, 0.5, 0.4193], ["N", 0.6667, 0.8333, 0.4193], ["N", 0.5, 0.0, 0.4193], ["N", 0.6667, 0.3333, 0.4193], ["N", 0.8333, 0.6667, 0.4193], ["N", 0.8333, 0.1667, 0.4193], ["Ga", 0.0, 0.5, 0.3774], ["Ga", 0.1667, 0.8333, 0.3774], ["Ga", 0.0, 0.0, 0.3774], ["Ga", 0.1667, 0.3333, 0.3774], ["Ga", 0.3333, 0.6667, 0.3774], ["Ga", 0.3333, 0.1667, 0.3774], ["Ga", 0.5, 0.5, 0.3774], ["Ga", 0.6667, 0.8333, 0.3774], ["Ga", 0.5, 0.0, 0.3774], ["Ga", 0.6667, 0.3333, 0.3774], ["Ga", 0.8333, 0.6667, 0.3774], ["Ga", 0.8333, 0.1667, 0.3774], ["N", 0.1667, 0.6667, 0.3638], ["N", 0.3333, 1.0, 0.3638], ["N", 0.1667, 0.1667, 0.3638], ["N", 0.3333, 0.5, 0.3638], ["N", 0.5, 0.8333, 0.3638], ["N", 0.5, 0.3333, 0.3638], ["N", 0.6667, 0.6667, 0.3638], ["N", 0.8333, 1.0, 0.3638], ["N", 0.6667, 0.1667, 0.3638], ["N", 0.8333, 0.5, 0.3638], ["N", 0.0, 0.8333, 0.3638], ["N", 1.0, 0.3333, 0.3638], ["H", 0.3333, 1.0, 0.342], ["H", 0.1667, 0.1667, 0.342], ["H", 0.3333, 0.5, 0.342], ["H", 0.5, 0.8333, 0.342], ["H", 0.6667, 0.6667, 0.342], ["H", 0.6667, 0.1667, 0.342], ["H", 0.8333, 0.5, 0.342], ["H", 0.0, 0.8333, 0.342], ["H", 1.0, 0.3333, 0.342], ["Ga", 0.0045, 0.5001, 0.0001], ["Ga", 0.1673, 0.831, 0.001], ["Ga", 0.0053, 0.0008, 0.999], ["Ga", 0.1666, 0.3311, 0.0001], ["Ga", 0.3358, 0.6702, 0.0007], ["Ga", 0.3354, 0.17, 0.0016], ["Ga", 0.5058, 0.5012, 0.9988], ["Ga", 0.667, 0.8326, 0.0007], ["Ga", 0.5046, 0.0012, 0.0007], ["Ga", 0.6683, 0.3313, 0.9999], ["Ga", 0.8375, 0.67, 0.9999], ["Ga", 0.8365, 0.1688, 0.9998], ["N", 0.1686, 0.6661, 0.0147], ["N", 0.3358, 0.001, 0.0129], ["N", 0.1668, 0.1663, 0.0146], ["N", 0.3369, 0.5006, 0.0119], ["N", 0.5017, 0.8343, 0.0148], ["N", 0.5044, 0.336, 0.0137], ["N", 0.6695, 0.6669, 0.0135], ["N", 0.8372, 0.0006, 0.0123], ["N", 0.6702, 0.1668, 0.0145], ["N", 0.8361, 0.5009, 0.0124], ["N", 0.0032, 0.8356, 0.0143], ["N", 0.0023, 0.3336, 0.0142], ["Ga", 0.1668, 0.6664, 0.0558], ["Ga", 0.3337, 1.0, 0.0552], ["Ga", 0.1659, 0.1663, 0.0557], ["Ga", 0.3339, 0.5, 0.0547], ["Ga", 0.5001, 0.8336, 0.0558], ["Ga", 0.5011, 0.3342, 0.0553], ["Ga", 0.667, 0.6665, 0.0552], ["Ga", 0.8343, 0.0004, 0.0548], ["Ga", 0.6673, 0.1667, 0.0556], ["Ga", 0.8338, 0.5002, 0.0548], ["Ga", 0.0003, 0.834, 0.0555], ["Ga", 0.0002, 0.3333, 0.0554], ["N", 0.0, 0.5, 0.0692], ["N", 0.1667, 0.8333, 0.0692], ["N", 0.0, 0.0, 0.0692], ["N", 0.1667, 0.3333, 0.0692], ["N", 0.3333, 0.6667, 0.0692], ["N", 0.3333, 0.1667, 0.0692], ["N", 0.5, 0.5, 0.0692], ["N", 0.6667, 0.8333, 0.0692], ["N", 0.5, 0.0, 0.0692], ["N", 0.6667, 0.3333, 0.0692], ["N", 0.8333, 0.6667, 0.0692], ["N", 0.8333, 0.1667, 0.0692], ["Ga", 0.0, 0.5, 0.111], ["Ga", 0.1667, 0.8333, 0.111], ["Ga", 0.0, 0.0, 0.111], ["Ga", 0.1667, 0.3333, 0.111], ["Ga", 0.3333, 0.6667, 0.111], ["Ga", 0.3333, 0.1667, 0.111], ["Ga", 0.5, 0.5, 0.111], ["Ga", 0.6667, 0.8333, 0.111], ["Ga", 0.5, 0.0, 0.111], ["Ga", 0.6667, 0.3333, 0.111], ["Ga", 0.8333, 0.6667, 0.111], ["Ga", 0.8333, 0.1667, 0.111], ["N", 0.1667, 0.6667, 0.1246], ["N", 0.3333, 1.0, 0.1246], ["N", 0.1667, 0.1667, 0.1246], ["N", 0.3333, 0.5, 0.1246], ["N", 0.5, 0.8333, 0.1246], ["N", 0.5, 0.3333, 0.1246], ["N", 0.6667, 0.6667, 0.1246], ["N", 0.8333, 1.0, 0.1246], ["N", 0.6667, 0.1667, 0.1246], ["N", 0.8333, 0.5, 0.1246], ["N", 0.0, 0.8333, 0.1246], ["N", 1.0, 0.3333, 0.1246], ["Ga", 0.1667, 0.6667, 0.1664], ["Ga", 0.3333, 1.0, 0.1664], ["Ga", 0.1667, 0.1667, 0.1664], ["Ga", 0.3333, 0.5, 0.1664], ["Ga", 0.5, 0.8333, 0.1664], ["Ga", 0.5, 0.3333, 0.1664], ["Ga", 0.6667, 0.6667, 0.1664], ["Ga", 0.8333, 1.0, 0.1664], ["Ga", 0.6667, 0.1667, 0.1664], ["Ga", 0.8333, 0.5, 0.1664], ["Ga", 0.0, 0.8333, 0.1664], ["Ga", 1.0, 0.3333, 0.1664], ["N", 0.0, 0.5, 0.1801], ["N", 0.1667, 0.8333, 0.1801], ["N", 0.0, 0.0, 0.1801], ["N", 0.1667, 0.3333, 0.1801], ["N", 0.3333, 0.6667, 0.1801], ["N", 0.3333, 0.1667, 0.1801], ["N", 0.5, 0.5, 0.1801], ["N", 0.6667, 0.8333, 0.1801], ["N", 0.5, 0.0, 0.1801], ["N", 0.6667, 0.3333, 0.1801], ["N", 0.8333, 0.6667, 0.1801], ["N", 0.8333, 0.1667, 0.1801], ["Ga", 0.0, 0.5, 0.2219], ["Ga", 0.1667, 0.8333, 0.2219], ["Ga", 0.0, 0.0, 0.2219], ["Ga", 0.1667, 0.3333, 0.2219], ["Ga", 0.3333, 0.6667, 0.2219], ["Ga", 0.3333, 0.1667, 0.2219], ["Ga", 0.5, 0.5, 0.2219], ["Ga", 0.6667, 0.8333, 0.2219], ["Ga", 0.5, 0.0, 0.2219], ["Ga", 0.6667, 0.3333, 0.2219], ["Ga", 0.8333, 0.6667, 0.2219], ["Ga", 0.8333, 0.1667, 0.2219], ["N", 0.1667, 0.6667, 0.2356], ["N", 0.3333, 1.0, 0.2356], ["N", 0.1667, 0.1667, 0.2356], ["N", 0.3333, 0.5, 0.2356], ["N", 0.5, 0.8333, 0.2356], ["N", 0.5, 0.3333, 0.2356], ["N", 0.6667, 0.6667, 0.2356], ["N", 0.8333, 1.0, 0.2356], ["N", 0.6667, 0.1667, 0.2356], ["N", 0.8333, 0.5, 0.2356], ["N", 0.0, 0.8333, 0.2356], ["N", 1.0, 0.3333, 0.2356], ["H", 0.3333, 1.0, 0.2574], ["H", 0.1667, 0.1667, 0.2574], ["H", 0.3333, 0.5, 0.2574], ["H", 0.5, 0.8333, 0.2574], ["H", 0.6667, 0.6667, 0.2574], ["H", 0.6667, 0.1667, 0.2574], ["H", 0.8333, 0.5, 0.2574], ["H", 0.0, 0.8333, 0.2574], ["H", 1.0, 0.3333, 0.2574], ["Nb", 0.7422, 0.9751, 0.7786], ["O", 0.1877, 0.3379, 0.6385], ["O", 0.7108, 0.0141, 0.8266], ["O", 0.2949, 0.1367, 0.6379], ["O", 0.3717, 0.8846, 0.8095], ["Nb", 0.6038, 0.7741, 0.7154], ["Ta", 0.6725, 0.1751, 0.9358], ["O", 0.6336, 0.821, 0.9624], ["O", 0.5413, 0.1452, 0.8151], ["O", 0.317, 0.9079, 0.7496], ["O", 0.5309, 0.0049, 0.9615], ["O", 0.1287, 0.4221, 0.7869], ["Ta", 0.7849, 0.7183, 0.8701], ["O", 0.7388, 0.609, 0.8296], ["O", 0.2645, 0.6144, 0.755], ["O", 0.27, 0.2984, 0.7854], ["Ta", 0.4234, 0.0338, 0.7804], ["O", 0.209, 0.3631, 0.7362], ["O", 0.6611, 0.5564, 0.8975], ["O", 0.0079, 0.05, 0.6386], ["O", 0.391, 0.5871, 0.8052], ["O", 0.2741, 0.8348, 0.689], ["O", 0.6805, 0.3067, 0.6376], ["O", 0.5318, 0.5081, 0.9591], ["O", 0.8389, 0.298, 0.9146], ["Ta", 0.3221, 0.9965, 0.6641], ["O", 0.1882, 0.0384, 0.6839], ["O", 0.3148, 0.0745, 0.866], ["O", 0.4635, 0.8043, 0.7248], ["O", 0.8171, 0.1329, 0.6401], ["O", 0.3059, 0.3449, 0.6831], ["Nb", 0.1986, 0.1786, 0.935], ["Ta", 0.8256, 0.6676, 0.6776], ["Ta", 0.168, 0.1777, 0.6651], ["O", 0.687, 0.4195, 0.7383], ["Nb", 0.5084, 0.5152, 0.9207], ["O", 0.5726, 0.1641, 0.7552], ["Ta", 0.5165, 0.8393, 0.9367], ["O", 0.0752, 0.6562, 0.74], ["O", 0.8355, 0.9029, 0.8606], ["Nb", 0.9364, 0.7132, 0.8119], ["O", 0.4571, 0.0035, 0.6384], ["Nb", 0.645, 0.2987, 0.6758], ["O", 0.7286, 0.8585, 0.7485], ["O", 0.0534, 0.105, 0.7539], ["Nb", 0.0063, 0.3248, 0.9323], ["O", 0.0396, 0.5005, 0.9613], ["O", 0.8419, 0.191, 0.9605], ["Nb", 0.2618, 0.7488, 0.7285], ["Nb", 0.0515, 0.516, 0.7704], ["Nb", 0.9115, 0.0818, 0.842], ["O", 0.4973, 0.5861, 0.7427], ["Ta", 0.9988, 0.8259, 0.9366], ["O", 0.6822, 0.7948, 0.8009], ["Ta", 0.0269, 0.2288, 0.7306], ["O", 0.0145, 0.1621, 0.6914], ["O", 0.3449, 0.3382, 0.9142], ["O", 0.0338, 0.998, 0.9591], ["O", 0.6948, 0.8467, 0.6369], ["O", 0.0509, 0.7052, 0.9147], ["Nb", 0.36, 0.0136, 0.8952], ["O", 0.0229, 0.8964, 0.8008], ["Ta", 0.3516, 0.5163, 0.6626], ["O", 0.047, 0.1978, 0.9148], ["Ta", 0.6696, 0.5652, 0.7521], ["O", 0.8606, 0.7045, 0.9612], ["Ta", 0.1708, 0.664, 0.9354], ["O", 0.4837, 0.6683, 0.916], ["O", 0.1068, 0.1382, 0.8321], ["O", 0.8188, 0.1375, 0.7495], ["O", 0.1784, 0.8237, 0.6391], ["O", 0.1422, 0.4989, 0.9151], ["O", 0.6606, 0.2979, 0.9614], ["O", 0.664, 0.4705, 0.6809], ["O", 0.5033, 0.648, 0.6844], ["O", 0.9841, 0.6515, 0.6836], ["O", 0.5887, 0.6729, 0.8568], ["O", 0.1423, 0.7985, 0.9622], ["O", 0.4728, 0.5135, 0.6362], ["O", 0.3025, 0.6399, 0.6384], ["O", 0.8797, 0.8556, 0.6768], ["O", 0.5762, 0.9681, 0.7791], ["O", 0.2104, 0.57, 0.688], ["O", 0.016, 0.516, 0.6375], ["O", 0.2834, 0.0766, 0.7871], ["Nb", 0.5729, 0.6295, 0.8179], ["O", 0.8495, 0.3912, 0.7768], ["O", 0.4733, 0.9597, 0.8697], ["Ta", 0.8184, 0.9857, 0.6604], ["O", 0.7296, 0.6713, 0.7158], ["O", 0.5194, 0.1625, 0.9121], ["O", 0.7615, 0.2776, 0.7016], ["O", 0.8794, 0.804, 0.9062], ["O", 0.1907, 0.0093, 0.9184], ["Nb", 0.5302, 0.9917, 0.8324], ["Ta", 0.1256, 0.1071, 0.7931], ["O", 0.9233, 0.0858, 0.7981], ["O", 0.9247, 0.2187, 0.8612], ["O", 0.468, 0.1499, 0.6854], ["Nb", 0.3336, 0.4772, 0.7705], ["O", 0.6447, 0.997, 0.9166], ["O", 0.541, 0.4904, 0.7854], ["O", 0.8223, 0.6559, 0.7759], ["O", 0.9544, 0.7369, 0.8531], ["O", 0.7036, 0.9438, 0.6933], ["O", 0.3354, 0.8255, 0.9168], ["O", 0.1415, 0.2999, 0.9611], ["Nb", 0.137, 0.6479, 0.6625], ["O", 0.3204, 0.1953, 0.9634], ["Ta", 0.7596, 0.2848, 0.7441], ["O", 0.9807, 0.3795, 0.735], ["O", 0.8123, 0.6466, 0.6383], ["O", 0.0449, 0.6345, 0.8011], ["O", 0.3371, 0.7046, 0.9617]]}, "definitions": "The barrier for holes is the channel's valence edge less the insulator's, and that for electrons is the insulator's conduction edge less the channel's. By our own rule, the glass's valence edge passes over one filled level for every 20 anions, which in oxides usually puts it 0.2 to 0.7 eV under the highest, and with nitrogen can put it further. Its conduction edge passes over up to as many empty levels that are spread over fewer than ten atoms.", "run_times": ["r²SCAN and HSE06 on the channel's crystal (4 atoms): 11 s on 16 vCPUs (Intel Xeon).", "melt, quench and vibrations of the glass with PET-MAD, 6 runs (98 atoms): 1,525 to 1,622 s each on 4 vCPUs (AMD EPYC).", "r²SCAN relaxation of the glass in the DFT code, 6 runs (98 atoms): 204 to 607 s each on 16 vCPUs (AMD EPYC, Intel Xeon).", "levels of the glass in the DFT code, once with HSE06 and twice with dielectric-dependent PBE0, 6 runs (98 atoms): 235 to 574 s each on 16 vCPUs (AMD EPYC, Intel Xeon).", "melt and quench of the insulator on the channel with PET-MAD, 10 runs (282 atoms): 754 to 1,486 s each on 16 vCPUs (AMD EPYC, Intel Xeon).", "r²SCAN relaxation of the stack in the DFT code, 10 runs (372 atoms): 344 to 910 s each on 16 vCPUs (AMD EPYC, Intel Xeon)."]}